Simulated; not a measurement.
{"formula": "BaCa2Ga", "space_group": "Cmcm", "property": "a calculation that gave no result", "of": {"calculation": "magnetocrystalline anisotropy", "settings": {"functional": "r2SCAN", "self-consistent": false}}, "method": {"name": "magnetocrystalline anisotropy, for the crystal as relaxed in r²SCAN", "program": "dft"}, "caution": "The crystal's structure or ground state is in some doubt; see the notes after the results.", "structure": {"cell": {"a": 5.309, "b": 13.284, "c": 8.57}, "sites": [["Ba", "4c", 0, 0.0543, 0.25], ["Ca", "8f", 0, 0.3353, 0.0475], ["Ga", "4c", 0, 0.7946, 0.25]], "relaxed_in": "r²SCAN", "starting_structure": "a calculated one from the Alexandria database"}, "ground_state": {"method": "r²SCAN", "program": "dft", "energy_above_hull_meV_per_atom": 12, "magnetic_order": "ferromagnetic", "kind_of_order_is_decided_in_this_method": false}, "notes_on_the_results": {"notes": ["The anisotropy is not settled, since the spins' response to spin–orbit coupling could not be solved.", "The remaining notes are on the crystal's structure and ground state.", "The magnetic order is undecided, since a rougher run with opposed spins, which are slight within the atomic spheres, ended near or below parallel spins and wasn't followed up. DFT often gives a metal weak moments that the real one lacks, so this one's may not be real."]}, "run_times": {"this_calculation": ["r²SCAN single point with force-theorem magnetic anisotropy, stopped by an error (8 atoms, 144 k-points, spin-polarised): 46 s on 16 vCPUs (AMD EPYC)."]}}